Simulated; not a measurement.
{"formula": "BaTiTe3", "space_group": "P6_3/mmc", "property": "optical response and colour of a metal", "method": {"name": "r²SCAN+rVV10", "program": "dft", "known_error": "In our tests on 21 metals, its reflectance near 633 nm missed the measured one by 4 percentage points in the median, but by 19 to 28 in copper, TiN and AuAl₂, and in an earlier test by 38 in VN."}, "notes": ["The spectrum is that of independent particles, without local fields or spin–orbit coupling. The free electrons' damping isn't calculated, but taken as 0.1 eV. The transitions between bands are smeared by 0.1 eV, and their lifetimes, which would smooth peaks and dips, are left out.", "A reflectance is a flat surface's at normal incidence, and the colour is that of its mirror reflection in daylight. They and ε are means over polarisations. The film is free-standing and has that mean ε, and the sunlight is AM1.5G. The sphere is far smaller than the wavelength, and a value for a range is a mean over photon energy. The dip is the lowest clear local minimum from 390 to 750 nm, and its place is only rough.", "The lowest plasmon is taken as the first energy at which ε₁ rises through zero with an ε₂ under 2, or under 5 if that zero is sharp. The strongest peak of energy loss can lie far higher. Over 8 eV ε₁ often grazes zero, so the plasmon can be many eV wide, and another zero could have counted. Its energy hasn't been tested against measurement."], "values": {"unscreened_plasma_energy_of_free_electrons_eV": 2.0, "least_unscreened_plasma_energy_over_polarisations_eV": 1.62, "polarisation_of_plasmon_and_onset": "along c", "lowest_plasmon_eV": 14.12, "interband_onset_eV": null, "reflectance_percent": {"450 nm": 32, "550 nm": 30, "633 nm": 30, "650 nm": 30}, "permittivity_at_633_nm": {"ε1": 5.8, "ε2": 7.2}, "dip_in_reflectance": {"wavelength_nm": 650, "reflectance_percent": 30}, "interband_ε2": {"0.5 eV": 12, "0.75 eV": 12, "1 eV": 13, "1.25 eV": 12, "1.5 eV": 9.5, "2 eV": 7.4, "3 eV": 8.7, "5 eV": 8.1}, "colour_CIELAB": {"L*": 63, "a*": 2, "b*": -2, "C*": 3}, "sunlight_absorbed_by_an_opaque_piece_percent": 64, "daylight_through_a_10_nm_film_percent": 48, "width_of_hyperbolic_range_eV": 0.0, "absorption_of_a_small_sphere_in_water_um2_per_um3": {"400 to 700 nm": 15, "700 to 1350 nm": 8.0}, "mean_interband_ε2_from_800_to_2500_nm": 12}, "structure": {"cell": {"a": 7.621, "c": 6.327}, "sites": [["Ba", "2c", "1/3", "2/3", 0.25], ["Ti", "2a", 0, 0, 0], ["Te", "6h", 0.828, 0.656, 0.25]], "relaxed_in": "r²SCAN+rVV10", "starting_structure": "a guess, made by putting other elements into another crystal's structure, and relaxing or resizing it with learned potentials"}, "ground_state": {"method": "r²SCAN+rVV10", "program": "dft", "energy_above_hull_meV_per_atom": 66, "magnetic_order": "none"}, "notes_on_the_results": {"notes": ["The free electrons' plasma energy is 2.00 eV (1.6 across c and 2.6 along c). The plasmon is given for light polarised along c, where the crystal conducts best. That polarisation's ε₁ first rises through zero at 0.65 eV, but with an ε₂ of 7.0 that is too damped to count as a plasmon. The lowest zero that is sharp, or has little loss, is the plasmon at 14.12 eV. By axis, the lowest plasmons are: 5.88 eV (a zero at 0.45 eV is too damped) across c and none under 8 eV (a zero at 0.65 eV is too damped) along c.", "Up to 8 eV, the mean ε₂ of the transitions between bands has local peaks of 9.0 at 4.5 eV and 6.7 at 6.7 eV. For light polarised along c, the ε₂ of the transitions between bands is already over 1 at 0.3 eV, the lowest energy that is looked at, so no onset is given. A clear window, in which it stays under 1 just above the plasmon, is looked for only where the plasmon lies under 5 eV.", "The absorption of a small sphere of it in water has no strong, clear peak between 0.5 and 5 eV, but rises to 50 μm² per μm³ by 5 eV. The sphere's plasmon needs ε₁ near −3.5 and a small ε₂.", "From 5.01 eV to 5.87 eV, ε₁ is negative for one polarisation and positive for another, and that is the widest of several such stretches. But to count as hyperbolic it has to be larger in size than ε₂ in both, and no such range is 0.05 eV wide. Within that stretch it comes nearest at 5.36 eV, where ε is −2.2 + 6.7i across c and 1.9 + 6.5i along c."]}, "run_times": {"this_property": ["r²SCAN+rVV10 single point with independent-particle optics (10 atoms, 252 k-points, 177 bands, k·p interpolation between the k-points): 96 s on 4 vCPUs (AMD EPYC)."]}}